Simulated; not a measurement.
{"formula": "Ce2Br5", "space_group": "P2_1/m", "property": "refractive index and optical absorption", "method": {"name": "r²SCAN+U by independent particles, moved to HSE06's gap, without excitons, local fields, phonons or spin–orbit coupling", "program": "dft", "known_error": "We have no test on magnets, and in our tests on 54 other crystals with direct gaps over 1.2 eV, it missed the refractive index measured below the gap by 3% on average."}, "notes": ["Spin–orbit coupling, which is left out, splits a partly filled f shell, and may change the gap and this spectrum markedly.", "The onsets share the error of HSE06's gap. We have no test on such magnets, and in our tests on 44 magnetic insulators of 3d metals HSE06 missed the measured gap by 0.7 eV on average.", "Coordinates of k are in the reciprocal axes of the conventional cell.", "The remaining notes are on the crystal's structure and ground state.", "In our tests on UO₂, CeO₂ and CeF₃, the gap in r²SCAN+U was about 1 to 3 eV too narrow (against the measured gaps in Chen and Kaltsoyannis, J. Phys. Chem. C 126, 11426, 2022; Lukens et al., Chemical Science, 2023; and Itoh et al., Journal of Luminescence, 2009).", "r²SCAN+U can choose the wrong magnetic order, or give one to a crystal that really has none."], "caution": "Some of these results are doubtful; see the notes after them.", "structure": {"cell": {"a": 7.922, "b": 4.257, "c": 13.634, "beta": 90.73}, "sites": [["Ce", "2e", 0.0672, 0.25, 0.3388], ["Ce", "2e", 0.5719, 0.25, 0.8435], ["Br", "2e", 0.1524, 0.25, 0.5676], ["Br", "2e", 0.3091, 0.25, 0.0124], ["Br", "2e", 0.6572, 0.25, 0.6258], ["Br", "2e", 0.6661, 0.25, 0.2274], ["Br", "2e", 0.9535, 0.25, 0.8225]], "relaxed_in": "r²SCAN+U (U = 1 eV on Ce)", "starting_structure": "a calculated one from the Materials Project"}, "values": {"refractive_index_at_long_wavelengths": 2.34, "electronic_permittivity": 5.47, "refractive_index_at_589_nm": 2.11, "refractive_index_at_589_nm_by_polarisation": {"along b": 1.97, "at 22° from c": 2.01, "at 21° from a": 2.34}, "birefringence_at_long_wavelengths": 0.513, "birefringence_at_589_nm": 0.37, "abbe_number": null, "onset_of_direct_absorption_at_1_per_μm_eV": 1.23, "onset_above_band_gap_eV": 0.31, "onset_of_direct_absorption_at_10_per_μm_eV": 1.31, "direct_absorption_at_589_nm_per_μm": 2.8, "efficiency_of_an_ideal_solar_cell_0.5_μm_thick_by_direct_absorption_percent": 21.1}, "ground_state": {"method": "r²SCAN+U", "program": "dft", "energy_above_hull_meV_per_atom": 0, "magnetic_order": "ferromagnetic", "kind_of_order_is_decided_in_this_method": false}, "notes_on_the_results": {"notes": ["Every transition is moved up by 0.95 eV, which makes the least direct gap 1.22 eV, as in HSE06. The band gap in HSE06 is 0.92 eV, and without a phonon or the flip of a spin nothing is absorbed between the two.", "The transition across r²SCAN+U's least direct gap, at the zone-boundary point k = (0.5, 0, −0.5), is weak: its Kane energy 2|p|²/m is 0.02 eV, as a mean over polarisations. That is summed over the 2 transitions within about 0.03 eV of the lowest. No transition at that point up to 3.0 eV higher has a mean Kane energy of 1 eV. But absorption is strong just above that gap, so the transition across the least direct gap doesn't describe the edge.", "Some polarisation reaches 1 per μm at 1.22 eV, and at 1.30 eV all of them do, a spread of 0.08 eV. The first polarisation lies along b and the last at 37° from c, 90° apart.", "Up to 8 eV, the mean ε₂, smoothed, has peaks of 6.9 at 1.4 eV, 1.5 at 2.3 eV and 2.1 at 3.0 eV.", "Light of 589 nm lies above the direct gap, so the index there is the real part of a complex one, which we haven't tested and which can change fast with the wavelength. The mean index rises by 0.3976 from 656 to 486 nm, for an Abbe number of 2.8, which doesn't count, since the crystal absorbs at or near those wavelengths.", "Sunlight (AM1.5G) offers 52.0 mA/cm² above the band gap of 0.92 eV, of which a film 500 nm thick on a mirror, with no reflection at its front, absorbs 36.6 by direct transitions. With only the radiative loss of a perfect absorber with that gap, a film's efficiency would be 21.1%. That is as uncertain as the absorption near the edge.", "The shift exceeds the gap that it corrects, so the strength of the absorption near the edge is uncertain. Where that absorption is strong, the index is uncertain too, even at long wavelengths. In a magnet one shift for all transitions is crude, and those within an ion's own shell, which colour many such crystals, are missing. Its magnetic order, with its orbitals, has less symmetry than the given structure, and so adds to any difference between polarisations. Domains, or warmth, would average that part out. r²SCAN+U misplaces the f levels of Ce, so the transitions from or to them are unreliable.", "The remaining notes are on the crystal's structure and ground state.", "The magnetic order is undecided, since the lowest states are too close to rank with confidence.", "An order of the f orbitals shifts atoms by up to 0.03 Å, which is averaged out in the structure that is given."]}, "run_times": {"this_property": ["HSE06 single point with band energies (14 atoms, 18 k-points, bands at 7 k-points, spin-polarised): 44 min on 16 vCPUs (AMD EPYC).", "PBEsol+U single point, with its SCF unconverged, 2 runs (14 atoms, 6 k-points, spin-polarised): 5.1 to 6.4 min each on 4 vCPUs (AMD EPYC).", "PBEsol+U single point, 2 runs (14 atoms, 6 k-points, spin-polarised): 33 s to 8.2 min each on 4 vCPUs (AMD EPYC).", "PBEsol+U search for the lowest filling of the orbitals (14 atoms, 6 k-points, spin-polarised, light settings): 2.4 min on 4 vCPUs (AMD EPYC).", "HSE06 single point with band energies, with its SCF unconverged, 2 runs (14 atoms, 18 k-points, bands at 7 k-points, spin-polarised): 2.6 to 4.4 min each on 16 vCPUs (AMD EPYC).", "r²SCAN+U single point with independent-particle optics, 2 runs (14 atoms, 96 k-points, spin-polarised): 4.8 min (1 k-point for the optics, 67 empty bands) and 22 min (128 empty bands) on 16 vCPUs (AMD EPYC).", "Together these used 22 vCPU-hours."]}}